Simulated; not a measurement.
{"formula": "Rb3Zn2VF9", "space_group": "P-3m1", "property": "Bader charges", "method": {"name": "r²SCAN+U (U = 1 eV on V), with Bader's analysis of the density", "program": "our DFT code", "known_error": "In our tests on over 100 crystals, our DFT code's and VASP's mean charges of an element differed by 0.01 e in the median, and by about 0.3 e at most, in perchlorates, where our DFT code's match a calculation with all the electrons."}, "notes": ["A Bader charge is not an oxidation state: in a salt it's usually smaller, and in an alloy it also counts how the atoms share the space.", "Our own script averages the atoms' charges, and gives any maximum of the density on a bond between two like atoms of a non-metal or metalloid to those atoms.", "The remaining notes are on the crystal's structure and ground state.", "In our tests on five chlorides and bromides, the gap in r²SCAN with a U was up to 1.5 eV too narrow. We have tested no fluoride, whose gap may be several eV too narrow.", "r²SCAN+U can choose the wrong magnetic order, or give one to a crystal that really has none."], "caution": "The crystal's structure or ground state is in some doubt; see the notes after the results.", "structure": {"cell": {"a": 5.844, "c": 7.159}, "sites": [["Rb", "1a", 0, 0, 0], ["Rb", "2d", "1/3", "2/3", 0.3329], ["Zn", "2d", "1/3", "2/3", 0.836], ["V", "1b", 0, 0, 0.5], ["F", "3e", 0.5, 0, 0], ["F", "6i", 0.1691, 0.8309, 0.67]], "relaxed_in": "r²SCAN+U (U = 1 eV on V)", "starting_structure": "a calculated one from the Alexandria database"}, "values": {"mean_charges_e": {"Rb": 0.9, "Zn": 1.52, "V": 1.61, "F": -0.82}, "mean_basin_volumes_Å3": {"Rb": 21.7, "Zn": 8.5, "V": 10.2, "F": 13.3}}, "ground_state": {"method": "r²SCAN+U", "program": "our DFT code", "energy_above_hull_meV_per_atom": 1, "magnetic_order": "ferromagnetic", "kind_of_order_is_decided_in_this_method": false}, "notes_on_the_results": {"notes": ["The remaining notes are on the crystal's structure and ground state.", "The magnetic order is undecided, since the lowest states are too close to rank with confidence.", "The gap depends on the order: in r²SCAN+U and on the same k-points, another state, with opposed spins and no net moment, has a gap that is 0.07 eV wider."]}, "run_times": {"this_property": ["Our DFT code, r²SCAN+U single point with Bader charges (15 atoms, 288 k-points, spin-polarised): 34 s on 16 vCPUs (Intel Xeon)."]}}